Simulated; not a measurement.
{"formula": "AgRhO2", "space_group": "R-3m", "property": "spin–orbit splittings at the band edges", "method": {"name": "r²SCAN with spin–orbit coupling", "program": "dft", "known_error": "In our tests on 11 semiconductors with no atom heavier than tellurium, r²SCAN's split-off energies were typically 5% under the measured ones (in Carrier and Wei, arXiv:cond-mat/0403409), while its gaps are usually too narrow, and its spin splittings have had only one test against measurement (Sakano et al., arXiv:1205.3005)."}, "notes": ["The bands, and so the gap, were made self-consistent with spin–orbit coupling, with no atom moved.", "The crystal has an inversion, which with time reversal keeps every level twofold, so no band's spins are split.", "Coordinates of k are in the reciprocal axes of the conventional cell.", "The remaining notes are on the crystal's structure and ground state.", "r²SCAN puts Cu's and Ag's filled d levels too high, so such a compound's gap is typically 0.8 to 1.5 eV too narrow, and can close."], "structure": {"cell": {"a": 3.074, "c": 18.687}, "sites": [["Ag", "3a", 0, 0, 0], ["Rh", "3b", 0, 0, 0.5], ["O", "6c", 0, 0, 0.1126]], "relaxed_in": "r²SCAN", "starting_structure": "a calculated one from the Materials Project"}, "values": {"r²SCAN_gap_without_the_coupling_eV": 0.86, "r²SCAN_gap_with_the_coupling_eV": 0.86, "valence_top_at": "near k = (0.27, 0.36, 1)", "conduction_bottom_at": "near k = (0, 0.31, 0.94)", "valence_spin_splitting_meV": 0, "valence_spin_splitting_coefficient_α_eV_Å": 0, "conduction_spin_splitting_meV": 0, "conduction_spin_splitting_coefficient_α_eV_Å": 0}, "measured": ["Measured: optical gap 1.7 eV (the onset of absorption, at an unstated temperature, by diffuse reflectance, on a powder in KBr)."], "ground_state": {"method": "r²SCAN", "program": "dft", "energy_above_hull_meV_per_atom": 0, "magnetic_order": "none"}, "notes_on_the_results": {"notes": ["Without the coupling, neither edge is a threefold level that lies clear of the other bands, so no split-off energy is given."]}, "run_times": {"this_property": ["r²SCAN+SOC single point with band energies (4 atoms, 338 k-points, with a search for the band edges): 36 s on 4 vCPUs (AMD EPYC)."]}}